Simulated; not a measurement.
{"material": "Fm-3m Cu(111) on Im-3m Mo(111)", "family": "joints between two conductors", "design": {"substrate": "Mo", "film": "Cu", "fit": 1}, "method": "One abrupt interface between two stoichiometric slabs in vacuum, at 0 K, with the film strained to the substrate. Indices are on the axes of each space group's standard setting. Each crystal was relaxed beforehand in r²SCAN+rVV10 in VASP. The learned potential PET-MAD ranked its faces and endings, and with D3 chose the arrangement, and but for magnetic metals and some other magnets set the film's thinning and inner displacements and each slab's far face, which DFT holds as they are. r²SCAN+rVV10 in our DFT code (PAW, 480 eV, dipole correction) relaxed up to 6 Å on each side of the interface, and the same atoms of each slab alone, for up to three pairs of endings. The values are those of the pair with the highest work of separation less the cost of its two cuts, which is the potential's less what the bare slabs gain in DFT.", "check_against_measurements": {"summary": "The works were compared with published values for 30 pairs. The 6 pairs of solid elements, whose values rest on estimated surface energies, were 0.27 J/m² off (root mean square), but the 24 of a metal on a carbide, nitride or boride, mostly measured as liquid drops and then raised by 28% (the median by which the solid metals' calculated surface energies exceed their liquids' measured surface tensions), were 1.3 J/m² too high on average, and their differences hardly beat predicting none (1.15 against 1.26 J/m²). The work functions of 41 faces, nearly all of elements, were 0.31 eV off, and 0.11 eV too low on average. Works between other compounds, and the distance, are unchecked. About a fifth of the library was added after this comparison: most of its magnets, ordered alloys and semimetals, every crystal of over 24 atoms, and those with Pr, Nd or a noble gas.", "properties": {"work of separation": {"bar": "missed, with an error in a change of 1.18 J/m², against a bar of 0.45 and 1.44 for predicting no change", "least_change_taken_as_resolved": "1.45 J/m²"}, "contact potential": {"bar": "missed, with an error in a change of 0.41 eV, against a bar of 0.30 and 0.82 for predicting no change", "least_change_taken_as_resolved": "0.45 eV"}}}, "warnings": ["Nothing tests how far the two crystals would react in time, or whether this interface could be grown. Other faces, endings or oxygen contents can give very different values."], "substrate": {"formula": "Mo", "space_group": "Im-3m", "lattice_lengths_A": [3.149, 3.149, 3.149], "face": "(111)", "cells_in_the_ending": 1, "outer_planes_before_relaxing": "Mo, Mo at 0.9 Å, Mo at 1.8 Å, Mo at 2.7 Å", "bare_work_function_eV": 3.99}, "film": {"formula": "Cu", "space_group": "Fm-3m", "lattice_lengths_A": [3.569, 3.569, 3.569], "face": "(111)", "cells_in_the_ending": 1, "outer_planes_before_relaxing": "Cu, Cu at 2.1 Å", "note": "The lattice lengths are the unstrained crystal's, and the bare levels the strained film's.", "bare_work_function_eV": 4.86}, "fit": "3 cells of Cu(111) on 1 of Mo(111), with [11-2] along [10-1], in 17.2 Å² and 31 atoms; the film is strained by +1.9% and +1.9% in the plane and −1.2% along its normal", "values": {"work_of_separation_J_per_m2": 3.36, "shortest_distance_across_A": 2.52, "contact_potential_eV": 0.87}, "standard_errors": {}, "definitions": {"work_of_separation_J_per_m2": "The energy to part the interface into two relaxed slabs, with the film still strained.", "shortest_distance_across_A": "The shortest distance between an atom of the substrate and one of the film.", "contact_potential_eV": "The film's work function less the substrate's, on the bare faces that join."}, "search": ["the learned potential PET-MAD, with D3's dispersion, relaxed 32 placings, and has a work of separation of 3.65 J/m² for this one"], "other_endings": [], "bonding": "shortest distance across 2.52 Å (Cu–Mo, the film's atom first); contacts within 1.17 times their covalent radii and 0.7 Å of both atoms' shortest: Cu–Mo 34.9 per nm² at 2.52–3.02 Å", "structure": {"cell_A": [[4.453, 0.0, 0.0], [-2.227, 3.856, 0.0], [0.0, 0.0, 35.84]], "symbols": "Mo Mo Mo Mo Mo Mo Mo Mo Mo Mo Mo Mo Mo Cu Cu Cu Cu Cu Cu Cu Cu Cu Cu Cu Cu Cu Cu Cu Cu Cu Cu", "substrate_atoms": 13, "positions_from_the_learned_potential_A": [[-2.22, 3.85, 6.75], [2.23, 1.28, 7.46], [0.0, 2.57, 8.19], [-2.22, 3.85, 9.18], [2.23, 1.28, 10.08], [0.0, 2.57, 10.97], [0.0, 0.0, 11.93], [2.23, 1.29, 12.86], [-0.0, 2.57, 13.75], [-0.0, 0.0, 14.64], [2.23, 1.29, 15.59], [0.0, 2.58, 16.47], [2.23, 3.85, 17.09], [-0.66, 1.31, 29.09], [0.08, 0.02, 27.1], [0.83, 1.31, 25.09], [-0.65, 1.3, 23.08], [0.09, 0.02, 20.99], [0.89, 1.43, 19.01], [1.57, 2.59, 29.09], [2.31, 1.31, 27.1], [-1.4, 2.6, 25.09], [1.57, 2.61, 23.08], [2.3, 1.32, 21.1], [-1.34, 2.49, 19.04], [1.57, 0.02, 29.09], [0.08, 2.59, 27.1], [3.05, 0.03, 25.09], [1.55, 0.03, 23.08], [0.08, 2.58, 21.11], [2.9, 0.03, 19.07]], "relaxed_positions_A": [[-2.22, 3.85, 6.75], [2.23, 1.28, 7.46], [0.0, 2.57, 8.19], [-2.22, 3.85, 9.18], [2.23, 1.28, 10.08], [0.0, 2.57, 10.97], [0.0, 0.0, 11.93], [2.24, 1.28, 12.83], [0.0, 2.57, 13.72], [0.02, -0.01, 14.61], [2.25, 1.27, 15.57], [0.01, 2.56, 16.46], [2.24, 3.83, 17.08], [-0.67, 1.29, 29.14], [0.07, 0.0, 27.14], [0.82, 1.3, 25.13], [-0.66, 1.3, 23.11], [0.09, 0.04, 21.03], [0.89, 1.42, 19.02], [1.56, 2.58, 29.14], [2.3, 1.29, 27.14], [-1.41, 2.58, 25.13], [1.57, 2.6, 23.11], [2.31, 1.32, 21.11], [-1.33, 2.51, 19.07], [1.56, 0.01, 29.14], [0.07, 2.58, 27.14], [3.05, 0.01, 25.13], [1.56, 0.02, 23.11], [0.1, 2.59, 21.12], [2.94, 0.03, 19.09]], "largest_force_eV_per_A": 0.064}, "run_times": ["structure search with the learned potential PET-MAD and D3 (31 atoms): 70 s on 16 vCPUs (AMD EPYC).", "r²SCAN+rVV10 relaxation of a slab in our DFT code, 3 runs (13 to 31 atoms): 25 to 68 s each on 16 vCPUs (AMD EPYC).", "r²SCAN+rVV10 single point of a slab in our DFT code, 3 runs (13 to 31 atoms): 14 to 78 s each on 16 vCPUs (AMD EPYC)."]}